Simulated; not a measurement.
{"formula": "FeNi2", "space_group": "I4_1/amd", "property": "magnetic moments under pressure", "method": {"name": "r²SCAN, from cells of slightly less and more volume with the shape and atoms relaxed, at 0 K", "program": "dft", "known_error": "In our tests of r²SCAN on three strongly magnetic metals, the net moment's fall with pressure was within 12% of the measured one in two of them, but three times too small in YFe₂, and in 29 crystals whose d ln m/d ln V was 1 or more, another meta-GGA found no magnetic order in half, and typically differed by a factor of two in the rest."}, "notes": ["Those differ slightly, which adds to the error of any difference between the runs, and can by itself fail a check.", "The remaining notes are on the crystal's structure and ground state.", "r²SCAN puts the magnetic metals Cr, Fe and Co too low in energy beside many of their compounds, so one that has been made can seem unstable, most of all where that element is among its competing phases.", "r²SCAN can give a metal moments that are too large, or that the real one lacks, and can choose the wrong order."], "caution": "Some of these results are doubtful; see the notes after them.", "structure": {"origin_choice": 2, "cell": {"a": 3.523, "c": 21.236}, "sites": [["Fe", "8e", 0, 0.25, 0.2932], ["Ni", "8e", 0, 0.25, 0.125], ["Ni", "8e", 0, 0.25, 0.7921]], "relaxed_in": "r²SCAN", "starting_structure": "a calculated one from the Alexandria database"}, "values": {"log_moment_slope_with_log_volume": 0.7, "hydrostatic_bulk_modulus_GPa": 196}, "ground_state": {"method": "r²SCAN", "program": "dft", "energy_above_hull_meV_per_atom": 15, "magnetic_order": "ferromagnetic"}, "notes_on_the_results": {"notes": ["With 2% less and more volume (steps of 0.02 in ln V), and the shape and atoms relaxed, in the same magnetic order, the pressure changes by +4.12 and −3.70 GPa, which is a bulk modulus of 196 GPa. Each 1% of volume changes a by 0.29% and c by 0.42%.", "The integral of the spin density's size, which is 1.71 μB per atom, changes by −1.37% when squeezed and by +1.43% when stretched, so d ln m/d ln V is 0.70. The net moment changes by −0.056 and +0.060 μB per formula unit.", "Its elastic constants didn't settle whether the structure is mechanically stable, and these results are for it with its symmetry kept."]}, "run_times": {"this_property": ["r²SCAN relaxation in a fixed cell, 6 runs (12 atoms, 675 k-points, spin-polarised): from 18 s (1 step) to 42 s (3 steps) on 16 vCPUs (AMD EPYC), summing to 3.0 min.", "r²SCAN relaxation in a fixed cell (12 atoms, 675 k-points, spin-polarised, 3 steps): 87 s on 16 vCPUs (AMD EPYC).", "Together these used 72 vCPU-minutes."]}}